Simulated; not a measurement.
{"pair": "Ca–Tc", "atomic_numbers": [20, 43], "series": ["Short-range repulsion between Ca and another atom", "Short-range repulsion between Tc and another atom"], "about": "The energy of two neutral atoms as they're pushed together, over that of the separate atoms in the same method. It sets how an ion scatters and slows in plasma etching, sputtering and implantation. Each value is that of the lowest electronic state found with the nuclei at rest. A real collision can be too fast to stay in that state, and can eject electrons, and in a solid the neighbours change the last few eV.", "method": "All-electron calculations in PySCF, spin-unrestricted, with scalar relativity (spin-free X2C), Gaussian nuclei, density fitting and no spin–orbit coupling. The basis is Dyall's uncontracted all-electron triple-zeta one, to which we added even-tempered diffuse functions, and d and f functions in its gaps. It has no counterpoise correction. Of the functionals, r²SCAN is the main one, and only ωB97M-V has a term for dispersion.", "search": "At each distance r²SCAN searched the spins and the numbers of filled σ, π, δ and φ orbitals, in the like double-zeta basis, with real orbitals and the symmetry C2v. It moved one electron at a time, tried the neighbouring distances' configurations and orbitals, and tried opposite spins on the two atoms. The other methods ranked up to twelve of its configurations within 2 eV of its lowest, in that basis. Its own lowest few and each of theirs were then run in the triple-zeta basis, where each method gives its lowest. They all start from r²SCAN's orbitals, so they can miss a state that it puts higher or lacks, as where Hartree–Fock would part the two spins further, or slide into another of the same symmetry. No solution's stability was tested, so one may be a saddle point, and too high. For each free atom, up to eight within 2 eV were run in every method. A d-block atom was also run from every high-spin filling of its s and d orbitals, and of their hybrids. Under about 100 eV, Hartree–Fock then made a like search of its own for the pair, and gives the lower of its two results. MP2 and CCSD(T) weren't run on that search's states. Since r²SCAN doesn't keep Tc's d⁵s², every method, with MP2 and CCSD(T), was also run under about 15 eV from the free atoms' Hartree–Fock orbitals, with Tc in that state and any spins opposed, and gives its lowest result.", "correlated_methods": "CCSD(T) is unrestricted MP2 in the triple-zeta basis, plus the difference between CCSD(T) and MP2 in the double-zeta one, without its highest empty orbitals. For the pair it's the lowest over the configurations that are lowest in r²SCAN, ωB97M-V or MP2. A run with an amplitude over 0.6 has broken down, and isn't counted, for the pair or for an atom. CCSD(T) also needs the same Hartree–Fock determinant in both bases. So under 100 eV it isn't given where a jump in the difference between their MP2 correlation energies suggests otherwise, as at about 0.2% of points. MP2 and CCSD(T) correlate the outer 25 of the 63 electrons, and are given only at distances where a gap still lies between those and the rest. In MP2 tests of four heavy pairs that freeze shallow shells, that raised the repulsion by up to 4% at 20 to 110 eV, and by up to 16% at a few eV.", "formulas": "ZBL, Kr–C and Molière aren't calculations of this pair. They're the general screened Coulomb formulas that simulators of sputtering and implantation use, with the last two on Firsov's screening length, as in SDTrimSP's manual (Mutzke et al., report IPP 2019-02).", "numerical_checks": "A sample of 89 pairs was searched again, about twice as widely. Atoms with open d shells are the hardest to search, and there is one such atom in 39 of those pairs, and two in 14. Of the sample's 1845 distances, the second search was over 0.05 eV lower at 5 (at worst by 0.08 eV, for Mg–La at 2.2 Å, or 4% of its energy of 2.11 eV), and the first at 4 (at worst by 0.12 eV, for Br–Zr at 2 Å, or 7.1% of its energy of -1.67 eV). At 24 test geometries of 12 pairs, a much finer grid, exact integrals on the same density, and dropping fewer nearly dependent functions each moved r²SCAN's repulsion by at most 0.004 eV, and at most 0.7%.", "lab_check": "This sort of pair hasn't been checked against measurements, which we have only for pairs of noble gases. Pairs of noble gases missed our check against 26 curves of 14 pairs, which were fitted to the scattering of fast beams between 1954 and 1974, and mostly come from one review (Leonas, Sov. Phys. Usp. 15, 266 (1973)). At the middles of those curves, from 0.4 to 78 eV, r²SCAN's closest approach is off by a mean 5.4% (the mark was 5%, the signed mean is +3.7% and the worst 13%), CCSD(T)'s by 5.4% and the ZBL formula's by 9.7%. In its changes between pairs, of a mean 0.61 Å, r²SCAN is off by 21% (the mark was a third), with the right sign in 219 of the 222 over 0.1 Å.", "doubts": ["Some of these results are doubtful; see the notes after them."], "free_atoms_in_r²SCAN": {"Ca": {"spin": 0, "highest_filled_level_eV": -3.83}, "Tc": {"spin": 5, "highest_filled_level_eV": -3.62}}, "energies_eV": [{"distance_Å": 0.25, "r²SCAN": 9057.1, "LDA": 9035.9, "PBE0": 9053.2, "ωB97M-V": 9058.7, "Hartree–Fock": 9071.0, "ZBL": 9116.0, "Kr–C": 8997.7, "Molière": 8984.3}, {"distance_Å": 0.3, "r²SCAN": 6018.3, "LDA": 5999.2, "PBE0": 6015.2, "ωB97M-V": 6020.0, "Hartree–Fock": 6033.1, "MP2": 6027.3, "CCSD(T)": 6028.8, "ZBL": 5921.4, "Kr–C": 5887.7, "Molière": 6081.3}, {"distance_Å": 0.35, "r²SCAN": 4119.6, "LDA": 4104.7, "PBE0": 4117.4, "ωB97M-V": 4121.0, "Hartree–Fock": 4131.4, "MP2": 4126.5, "CCSD(T)": 4127.8, "ZBL": 4013.9, "Kr–C": 4011.4, "Molière": 4308.2}, {"distance_Å": 0.4, "r²SCAN": 2854.3, "LDA": 2841.8, "PBE0": 2852.6, "ωB97M-V": 2855.0, "Hartree–Fock": 2863.9, "MP2": 2857.8, "CCSD(T)": 2859.0, "ZBL": 2813.2, "Kr–C": 2818.6, "Molière": 3151.9}, {"distance_Å": 0.45, "r²SCAN": 2047.1, "LDA": 2036.7, "PBE0": 2046.2, "ωB97M-V": 2048.1, "Hartree–Fock": 2056.6, "MP2": 2049.8, "CCSD(T)": 2051.5, "ZBL": 2025.3, "Kr–C": 2030.0, "Molière": 2360.2}, {"distance_Å": 0.5, "r²SCAN": 1509.3, "LDA": 1500.1, "PBE0": 1508.7, "ωB97M-V": 1510.4, "Hartree–Fock": 1518.7, "MP2": 1511.6, "CCSD(T)": 1513.4, "ZBL": 1490.4, "Kr–C": 1492.2, "Molière": 1798.0}, {"distance_Å": 0.6, "r²SCAN": 868.0, "LDA": 860.6, "PBE0": 867.6, "ωB97M-V": 869.1, "Hartree–Fock": 876.5, "MP2": 870.3, "CCSD(T)": 871.9, "ZBL": 850.0, "Kr–C": 847.3, "Molière": 1082.1}, {"distance_Å": 0.7, "r²SCAN": 519.4, "LDA": 513.5, "PBE0": 519.3, "ωB97M-V": 520.6, "Hartree–Fock": 527.7, "MP2": 521.3, "CCSD(T)": 522.9, "ZBL": 510.7, "Kr–C": 506.5, "Molière": 673.2}, {"distance_Å": 0.8, "r²SCAN": 306.0, "LDA": 301.1, "PBE0": 306.1, "ωB97M-V": 307.2, "Hartree–Fock": 314.4, "MP2": 307.1, "CCSD(T)": 308.9, "ZBL": 319.0, "Kr–C": 314.9, "Molière": 428.4}, {"distance_Å": 0.9, "r²SCAN": 182.7, "LDA": 178.6, "PBE0": 183.0, "ωB97M-V": 184.0, "Hartree–Fock": 191.4, "MP2": 183.4, "CCSD(T)": 185.6, "ZBL": 205.3, "Kr–C": 201.6, "Molière": 277.1}, {"distance_Å": 1.0, "r²SCAN": 112.8, "LDA": 109.3, "PBE0": 113.1, "ωB97M-V": 114.0, "Hartree–Fock": 121.2, "MP2": 113.2, "CCSD(T)": 115.4, "ZBL": 135.4, "Kr–C": 132.0, "Molière": 181.6}, {"distance_Å": 1.1, "r²SCAN": 71.02, "LDA": 67.74, "PBE0": 71.38, "ωB97M-V": 72.32, "Hartree–Fock": 79.71, "MP2": 71.07, "CCSD(T)": 73.43, "ZBL": 91.18, "Kr–C": 87.93, "Molière": 120.2}, {"distance_Å": 1.2, "r²SCAN": 44.91, "LDA": 41.98, "PBE0": 45.26, "ωB97M-V": 46.1, "Hartree–Fock": 53.2, "MP2": 44.96, "CCSD(T)": 47.21, "ZBL": 62.54, "Kr–C": 59.37, "Molière": 80.21}, {"distance_Å": 1.3, "r²SCAN": 27.7, "LDA": 24.98, "PBE0": 28.05, "ωB97M-V": 28.83, "Hartree–Fock": 35.74, "MP2": 27.7, "CCSD(T)": 29.83, "ZBL": 43.61, "Kr–C": 40.52, "Molière": 53.91}, {"distance_Å": 1.4, "r²SCAN": 16.59, "LDA": 14.06, "PBE0": 16.95, "ωB97M-V": 17.66, "Hartree–Fock": 24.32, "MP2": 16.52, "CCSD(T)": 18.54, "ZBL": 30.87, "Kr–C": 27.88, "Molière": 36.45}, {"distance_Å": 1.5, "r²SCAN": 9.529, "LDA": 7.164, "PBE0": 9.907, "ωB97M-V": 10.54, "Hartree–Fock": 16.94, "MP2": 9.457, "CCSD(T)": 11.33, "ZBL": 22.16, "Kr–C": 19.32, "Molière": 24.77}, {"distance_Å": 1.6, "r²SCAN": 5.195, "LDA": 2.99, "PBE0": 5.606, "ωB97M-V": 6.163, "Hartree–Fock": 11.95, "MP2": 5.269, "CCSD(T)": 6.878, "ZBL": 16.11, "Kr–C": 13.46, "Molière": 16.91}, {"distance_Å": 1.8, "r²SCAN": 1.223, "LDA": -0.621, "PBE0": 1.564, "ωB97M-V": 2.15, "Hartree–Fock": 6.527, "MP2": 2.265, "CCSD(T)": 2.796, "ZBL": 8.816, "Kr–C": 6.628, "Molière": 7.968}, {"distance_Å": 2.0, "r²SCAN": -0.433, "LDA": -1.923, "PBE0": -0.037, "ωB97M-V": 0.525, "Hartree–Fock": 4.059, "MP2": 0.709, "CCSD(T)": 1.006, "ZBL": 5.016, "Kr–C": 3.308, "Molière": 3.802}, {"distance_Å": 2.2, "r²SCAN": -1.094, "LDA": -2.165, "PBE0": -0.673, "ωB97M-V": -0.1, "Hartree–Fock": 2.903, "MP2": 0.303, "CCSD(T)": 0.307, "ZBL": 2.946, "Kr–C": 1.669, "Molière": 1.832}], "closest_approach": {"about": "The turning point of a head-on collision with that energy in the centre-of-mass frame, by interpolating each method's energies.", "values": [{"energy_eV": 1, "distance_Å": {"r²SCAN": 1.819, "LDA": 1.684, "PBE0": 1.852, "ωB97M-V": 1.922, "MP2": 1.938, "CCSD(T)": 2.001, "ZBL": 2.636, "Kr–C": 2.352, "Molière": 2.368}, "formulas'_errors_in_%_of_r²SCAN's_distance": {"ZBL": 44.9, "Kr–C": 29.3, "Molière": 30.2}, "of_the_methods_but_Hartree–Fock": {"spread_in_%_of_r²SCAN's_distance": 17.4, "against_ZBL": "all stop the atoms closer together"}}, {"energy_eV": 3, "distance_Å": {"r²SCAN": 1.687, "LDA": 1.6, "PBE0": 1.705, "ωB97M-V": 1.74, "Hartree–Fock": 2.177, "MP2": 1.735, "CCSD(T)": 1.785, "ZBL": 2.193, "Kr–C": 2.028, "Molière": 2.065}, "formulas'_errors_in_%_of_r²SCAN's_distance": {"ZBL": 30.0, "Kr–C": 20.3, "Molière": 22.4}, "of_the_methods_but_Hartree–Fock": {"spread_in_%_of_r²SCAN's_distance": 11.0, "against_ZBL": "all stop the atoms closer together"}}, {"energy_eV": 10, "distance_Å": {"r²SCAN": 1.492, "LDA": 1.453, "PBE0": 1.498, "ωB97M-V": 1.51, "Hartree–Fock": 1.655, "MP2": 1.49, "CCSD(T)": 1.525, "ZBL": 1.757, "Kr–C": 1.683, "Molière": 1.739}, "formulas'_errors_in_%_of_r²SCAN's_distance": {"ZBL": 17.8, "Kr–C": 12.9, "Molière": 16.6}, "of_the_methods_but_Hartree–Fock": {"spread_in_%_of_r²SCAN's_distance": 4.8, "against_ZBL": "all stop the atoms closer together"}}, {"energy_eV": 30, "distance_Å": {"r²SCAN": 1.284, "LDA": 1.266, "PBE0": 1.286, "ωB97M-V": 1.292, "Hartree–Fock": 1.345, "MP2": 1.284, "CCSD(T)": 1.299, "ZBL": 1.408, "Kr–C": 1.38, "Molière": 1.45}, "formulas'_errors_in_%_of_r²SCAN's_distance": {"ZBL": 9.7, "Kr–C": 7.5, "Molière": 13.0}, "of_the_methods_but_Hartree–Fock": {"spread_in_%_of_r²SCAN's_distance": 2.6, "against_ZBL": "all stop the atoms closer together"}}, {"energy_eV": 100, "distance_Å": {"r²SCAN": 1.026, "LDA": 1.018, "PBE0": 1.026, "ωB97M-V": 1.028, "Hartree–Fock": 1.045, "MP2": 1.026, "CCSD(T)": 1.031, "ZBL": 1.076, "Kr–C": 1.068, "Molière": 1.145}, "formulas'_errors_in_%_of_r²SCAN's_distance": {"ZBL": 4.9, "Kr–C": 4.1, "Molière": 11.6}, "of_the_methods_but_Hartree–Fock": {"spread_in_%_of_r²SCAN's_distance": 1.3, "against_ZBL": "all stop the atoms closer together"}}, {"energy_eV": 300, "distance_Å": {"r²SCAN": 0.804, "LDA": 0.801, "PBE0": 0.804, "ωB97M-V": 0.805, "Hartree–Fock": 0.809, "MP2": 0.804, "CCSD(T)": 0.806, "ZBL": 0.814, "Kr–C": 0.811, "Molière": 0.882}, "formulas'_errors_in_%_of_r²SCAN's_distance": {"ZBL": 1.2, "Kr–C": 0.8, "Molière": 9.7}, "of_the_methods_but_Hartree–Fock": {"spread_in_%_of_r²SCAN's_distance": 0.6, "against_ZBL": "all stop the atoms closer together"}}, {"energy_eV": 1000, "distance_Å": {"r²SCAN": 0.573, "LDA": 0.572, "PBE0": 0.573, "ωB97M-V": 0.574, "Hartree–Fock": 0.575, "MP2": 0.574, "CCSD(T)": 0.574, "ZBL": 0.57, "Kr–C": 0.57, "Molière": 0.616}, "formulas'_errors_in_%_of_r²SCAN's_distance": {"ZBL": -0.6, "Kr–C": -0.7, "Molière": 7.5}, "of_the_methods_but_Hartree–Fock": {"spread_in_%_of_r²SCAN's_distance": 0.4, "against_ZBL": "all stop the atoms farther apart"}}, {"energy_eV": 3000, "distance_Å": {"r²SCAN": 0.3929, "LDA": 0.3923, "PBE0": 0.3928, "ωB97M-V": 0.393, "Hartree–Fock": 0.3934, "MP2": 0.3931, "CCSD(T)": 0.3932, "ZBL": 0.3906, "Kr–C": 0.3909, "Molière": 0.4083}, "formulas'_errors_in_%_of_r²SCAN's_distance": {"ZBL": -0.6, "Kr–C": -0.5, "Molière": 3.9}, "of_the_methods_but_Hartree–Fock": {"spread_in_%_of_r²SCAN's_distance": 0.2, "against_ZBL": "all stop the atoms farther apart"}}]}, "momentum_transfer_cross_section": {"about": "The classical scattering integral of 1 − cos θ over the impact area, at that energy in the centre-of-mass frame, by our own quadrature. A calculated curve counts only where it's positive, so the pair's attraction is left out. The nuclear stopping is the energy that the moving atom loses to one at rest, integrated over the impact area, and so is that area times half its loss in a head-on collision. It's for the elements' mean masses, and leaves out electronic stopping.", "values": [{"energy_eV": 100, "area_Å²": {"r²SCAN": 3.84, "LDA": 3.78, "PBE0": 3.84, "ωB97M-V": 3.86, "MP2": 3.83, "CCSD(T)": 3.88, "ZBL": 4.29, "Kr–C": 4.21, "Molière": 4.77}, "formulas'_errors_in_%_of_r²SCAN's_area": {"ZBL": 11.7, "Kr–C": 9.6, "Molière": 24.2}, "nuclear_stopping": {"Ca on Tc": {"energy_in_the_laboratory_eV": 141, "eV_Å²": {"r²SCAN": 223.0, "ZBL": 249.0}}, "Tc on Ca": {"energy_in_the_laboratory_eV": 344, "eV_Å²": {"r²SCAN": 545.0, "ZBL": 609.0}}}}, {"energy_eV": 300, "area_Å²": {"r²SCAN": 2.41, "LDA": 2.39, "PBE0": 2.41, "ωB97M-V": 2.41, "MP2": 2.41, "CCSD(T)": 2.42, "ZBL": 2.52, "Kr–C": 2.51, "Molière": 2.94}, "formulas'_errors_in_%_of_r²SCAN's_area": {"ZBL": 5.0, "Kr–C": 4.2, "Molière": 22.1}, "nuclear_stopping": {"Ca on Tc": {"energy_in_the_laboratory_eV": 423, "eV_Å²": {"r²SCAN": 419.0, "ZBL": 440.0}}, "Tc on Ca": {"energy_in_the_laboratory_eV": 1033, "eV_Å²": {"r²SCAN": 1020.0, "ZBL": 1070.0}}}}, {"energy_eV": 1000, "area_Å²": {"r²SCAN": 1.31, "LDA": 1.3, "PBE0": 1.31, "ωB97M-V": 1.31, "MP2": 1.31, "CCSD(T)": 1.31, "ZBL": 1.29, "Kr–C": 1.29, "Molière": 1.53}, "formulas'_errors_in_%_of_r²SCAN's_area": {"ZBL": -1.3, "Kr–C": -1.5, "Molière": 16.7}, "nuclear_stopping": {"Ca on Tc": {"energy_in_the_laboratory_eV": 1409, "eV_Å²": {"r²SCAN": 761.0, "ZBL": 751.0}}, "Tc on Ca": {"energy_in_the_laboratory_eV": 3443, "eV_Å²": {"r²SCAN": 1860.0, "ZBL": 1830.0}}}}, {"energy_eV": 3000, "area_Å²": {"r²SCAN": 0.646, "LDA": 0.644, "PBE0": 0.646, "ωB97M-V": 0.646, "MP2": 0.647, "CCSD(T)": 0.647, "ZBL": 0.637, "Kr–C": 0.638, "Molière": 0.725}, "formulas'_errors_in_%_of_r²SCAN's_area": {"ZBL": -1.4, "Kr–C": -1.2, "Molière": 12.2}, "nuclear_stopping": {"Ca on Tc": {"energy_in_the_laboratory_eV": 4228, "eV_Å²": {"r²SCAN": 1130.0, "ZBL": 1110.0}}, "Tc on Ca": {"energy_in_the_laboratory_eV": 10329, "eV_Å²": {"r²SCAN": 2750.0, "ZBL": 2710.0}}}}]}, "electronic_states": {"about": "In r²SCAN. The screening is the energy as a share of the bare nuclei's repulsion. The spin is the excess of electrons with one spin over those with the other, or 2S. Where S² is well over S(S + 1), the determinant mixes several spin states, and its spin needn't be the true ground state's. Other methods' spins are given where their lowest configuration's differs. A dipole is positive if the second atom's end is. The next configuration's energy is over the lowest's, and is given only where one that was run lies within 1 eV. It has to differ in its numbers of σ, π, δ or φ electrons, or of doubly filled orbitals.", "values": [{"distance_Å": 0.25, "screening": 0.183, "electrons": "25 σ, 26 π, 12 δ", "spin": 3, "S²": 3.77, "highest_filled_level_eV": -5.83, "dipole_D": 1.53, "starts_tried": 17}, {"distance_Å": 0.3, "screening": 0.146, "electrons": "25 σ, 26 π, 12 δ", "spin": 3, "S²": 3.77, "highest_filled_level_eV": -5.32, "dipole_D": 0.76, "starts_tried": 21}, {"distance_Å": 0.35, "screening": 0.116, "electrons": "27 σ, 26 π, 10 δ", "spin": 5, "S²": 8.75, "highest_filled_level_eV": -4.93, "dipole_D": -1.91, "next_configuration_eV": 0.88, "starts_tried": 26}, {"distance_Å": 0.4, "screening": 0.0922, "electrons": "27 σ, 28 π, 8 δ", "spin": 1, "S²": 0.76, "highest_filled_level_eV": -6.07, "dipole_D": -1.23, "next_configuration_eV": 0.14, "starts_tried": 17}, {"distance_Å": 0.45, "screening": 0.0744, "electrons": "27 σ, 28 π, 8 δ", "spin": 1, "S²": 0.76, "highest_filled_level_eV": -5.15, "dipole_D": -1.98, "starts_tried": 9}, {"distance_Å": 0.5, "screening": 0.0609, "electrons": "27 σ, 28 π, 8 δ", "spin": 1, "S²": 0.75, "highest_filled_level_eV": -4.3, "dipole_D": -2.23, "starts_tried": 6}, {"distance_Å": 0.6, "screening": 0.0421, "electrons": "27 σ, 28 π, 8 δ", "spin": 1, "S²": 0.75, "highest_filled_level_eV": -3.99, "dipole_D": -1.67, "starts_tried": 5}, {"distance_Å": 0.7, "screening": 0.0294, "electrons": "27 σ, 28 π, 8 δ", "spin": 1, "S²": 0.75, "highest_filled_level_eV": -3.85, "dipole_D": -1.31, "starts_tried": 5}, {"distance_Å": 0.8, "screening": 0.0198, "electrons": "27 σ, 28 π, 8 δ", "spin": 1, "S²": 0.75, "highest_filled_level_eV": -4.01, "dipole_D": -0.82, "starts_tried": 6}, {"distance_Å": 0.9, "screening": 0.0133, "electrons": "27 σ, 28 π, 8 δ", "spin": 1, "S²": 0.76, "highest_filled_level_eV": -4.69, "dipole_D": 0.82, "starts_tried": 6}, {"distance_Å": 1.0, "screening": 0.00911, "electrons": "27 σ, 28 π, 8 δ", "spin": 1, "S²": 0.75, "highest_filled_level_eV": -5.27, "dipole_D": 1.5, "next_configuration_eV": 0.53, "starts_tried": 8}, {"distance_Å": 1.1, "screening": 0.00631, "electrons": "28 σ, 27 π, 8 δ", "spin": 1, "S²": 0.75, "highest_filled_level_eV": -4.87, "dipole_D": 1.09, "next_configuration_eV": 0.63, "starts_tried": 10}, {"distance_Å": 1.2, "screening": 0.00435, "electrons": "28 σ, 28 π, 7 δ", "spin": 1, "S²": 0.75, "highest_filled_level_eV": -4.79, "dipole_D": 0.83, "next_configuration_eV": 0.08, "starts_tried": 15}, {"distance_Å": 1.3, "screening": 0.00291, "electrons": "28 σ, 28 π, 7 δ", "spin": 1, "S²": 0.75, "highest_filled_level_eV": -4.38, "dipole_D": 0.16, "next_configuration_eV": 0.71, "starts_tried": 16}, {"distance_Å": 1.4, "screening": 0.00188, "electrons": "28 σ, 28 π, 7 δ", "spin": 1, "S²": 0.75, "highest_filled_level_eV": -3.63, "dipole_D": -0.58, "starts_tried": 14}, {"distance_Å": 1.5, "screening": 0.00115, "electrons": "28 σ, 28 π, 7 δ", "spin": 1, "S²": 0.75, "highest_filled_level_eV": -3.11, "dipole_D": -1.32, "starts_tried": 14}, {"distance_Å": 1.6, "screening": 0.000671, "electrons": "28 σ, 28 π, 7 δ", "spin": 1, "S²": 0.76, "highest_filled_level_eV": -2.76, "dipole_D": -2.0, "spin_in_other_methods": {"Hartree–Fock": 3}, "next_configuration_eV": 0.86, "starts_tried": 19}, {"distance_Å": 1.8, "screening": 0.000178, "electrons": "29 σ, 28 π, 6 δ", "spin": 3, "S²": 3.82, "highest_filled_level_eV": -3.31, "dipole_D": -4.65, "next_configuration_eV": 0.16, "starts_tried": 28}, {"distance_Å": 2.0, "screening": -6.99e-05, "electrons": "29 σ, 28 π, 6 δ", "spin": 3, "S²": 3.96, "highest_filled_level_eV": -3.66, "dipole_D": -4.28, "next_configuration_eV": 0.83, "starts_tried": 15}, {"distance_Å": 2.2, "screening": -0.000194, "electrons": "29 σ, 28 π, 6 δ", "spin": 3, "S²": 4.11, "highest_filled_level_eV": -3.74, "dipole_D": -3.29, "next_configuration_eV": 0.54, "starts_tried": 18}]}, "convergence_with_the_basis": [{"distance_Å": 0.4, "r²SCAN_eV": {"double_zeta": 2874.5, "triple_zeta": 2854.3, "quadruple_zeta": 2851.6}, "triple_over_quadruple_in_%": 0.1}, {"distance_Å": 0.8, "r²SCAN_eV": {"double_zeta": 311.5, "triple_zeta": 306.0, "quadruple_zeta": 305.1}, "triple_over_quadruple_in_%": 0.3}, {"distance_Å": 1.3, "r²SCAN_eV": {"double_zeta": 29.02, "triple_zeta": 27.7, "quadruple_zeta": 27.5}, "triple_over_quadruple_in_%": 0.7}, {"distance_Å": 1.6, "r²SCAN_eV": {"double_zeta": 5.805, "triple_zeta": 5.195, "quadruple_zeta": 5.123}, "triple_over_quadruple_in_%": 1.4}], "against_VASP": {"about": "How close VASP's PAW files can come. These are other runs than those above: r²SCAN without spin and with Fermi smearing of 0.3 eV, for the pair and its atoms, so that both codes treat spin and occupations alike. The values are free energies. VASP had its PBE-made files, a cubic box of 11 Å and the stated cutoff. Its error is against PySCF with all electrons, and includes those of its frozen cores, its overlapping spheres, its cutoff and its box, and that of PySCF's basis. The box's reached 3.5% in tests with Cs, at 3 eV. VASP's error is given as a percentage only where the all-electron repulsion is over 3 eV. A null is a run that didn't converge or finish, as VASP's may not where its spheres overlap far.", "values": [{"distance_Å": 0.9, "all_electrons_eV": 180.3, "VASP_eV": {"Ca_pv and Tc at 400 eV": 30.9, "Ca_sv and Tc_pv at 400 eV": 197.7, "Ca_sv_GW and Tc_sv_GW at 900 eV": 215.4}, "error_in_%": {"Ca_pv and Tc at 400 eV": -82.9, "Ca_sv and Tc_pv at 400 eV": 9.7, "Ca_sv_GW and Tc_sv_GW at 900 eV": 19.5}}, {"distance_Å": 1.0, "all_electrons_eV": 110.2, "VASP_eV": {"Ca_pv and Tc at 400 eV": 12.53, "Ca_sv and Tc_pv at 400 eV": 127.6, "Ca_sv_GW and Tc_sv_GW at 900 eV": 132.3}, "error_in_%": {"Ca_pv and Tc at 400 eV": -88.6, "Ca_sv and Tc_pv at 400 eV": 15.8, "Ca_sv_GW and Tc_sv_GW at 900 eV": 20.0}}, {"distance_Å": 1.1, "all_electrons_eV": 68.19, "VASP_eV": {"Ca_pv and Tc at 400 eV": 4.247, "Ca_sv and Tc_pv at 400 eV": 80.25, "Ca_sv_GW and Tc_sv_GW at 900 eV": 79.72}, "error_in_%": {"Ca_pv and Tc at 400 eV": -93.8, "Ca_sv and Tc_pv at 400 eV": 17.7, "Ca_sv_GW and Tc_sv_GW at 900 eV": 16.9}}, {"distance_Å": 1.2, "all_electrons_eV": 41.96, "VASP_eV": {"Ca_pv and Tc at 400 eV": 0.941, "Ca_sv and Tc_pv at 400 eV": 48.42, "Ca_sv_GW and Tc_sv_GW at 900 eV": 47.16}, "error_in_%": {"Ca_pv and Tc at 400 eV": -97.8, "Ca_sv and Tc_pv at 400 eV": 15.4, "Ca_sv_GW and Tc_sv_GW at 900 eV": 12.4}}, {"distance_Å": 1.3, "all_electrons_eV": 25.02, "VASP_eV": {"Ca_pv and Tc at 400 eV": -0.346, "Ca_sv and Tc_pv at 400 eV": 27.76, "Ca_sv_GW and Tc_sv_GW at 900 eV": 27.09}, "error_in_%": {"Ca_pv and Tc at 400 eV": -101.4, "Ca_sv and Tc_pv at 400 eV": 11.0, "Ca_sv_GW and Tc_sv_GW at 900 eV": 8.3}}, {"distance_Å": 1.4, "all_electrons_eV": 13.99, "VASP_eV": {"Ca_pv and Tc at 400 eV": -0.933, "Ca_sv and Tc_pv at 400 eV": 14.82, "Ca_sv_GW and Tc_sv_GW at 900 eV": 14.71}, "error_in_%": {"Ca_pv and Tc at 400 eV": -106.7, "Ca_sv and Tc_pv at 400 eV": 5.9, "Ca_sv_GW and Tc_sv_GW at 900 eV": 5.1}}, {"distance_Å": 1.5, "all_electrons_eV": 6.947, "VASP_eV": {"Ca_pv and Tc at 400 eV": -1.29, "Ca_sv and Tc_pv at 400 eV": 7.139, "Ca_sv_GW and Tc_sv_GW at 900 eV": 7.13}, "error_in_%": {"Ca_pv and Tc at 400 eV": -118.6, "Ca_sv and Tc_pv at 400 eV": 2.8, "Ca_sv_GW and Tc_sv_GW at 900 eV": 2.6}}, {"distance_Å": 1.6, "all_electrons_eV": 2.606, "VASP_eV": {"Ca_pv and Tc at 400 eV": -1.589, "Ca_sv and Tc_pv at 400 eV": 2.783, "Ca_sv_GW and Tc_sv_GW at 900 eV": 2.62}}, {"distance_Å": 1.8, "all_electrons_eV": -1.332, "VASP_eV": {"Ca_pv and Tc at 400 eV": -2.084, "Ca_sv and Tc_pv at 400 eV": -1.04, "Ca_sv_GW and Tc_sv_GW at 900 eV": -1.361}}, {"distance_Å": 2.0, "all_electrons_eV": -2.361, "VASP_eV": {"Ca_pv and Tc at 400 eV": -2.327, "Ca_sv and Tc_pv at 400 eV": -2.197, "Ca_sv_GW and Tc_sv_GW at 900 eV": -2.386}}, {"distance_Å": 2.2, "all_electrons_eV": -2.583, "VASP_eV": {"Ca_pv and Tc at 400 eV": -2.445, "Ca_sv and Tc_pv at 400 eV": -2.518, "Ca_sv_GW and Tc_sv_GW at 900 eV": -2.605}}]}, "notes_on_the_results": {"doubts": ["r²SCAN's lowest free Tc atom has a hybrid of s and dz², where Hartree–Fock's and CCSD(T)'s is d⁵s². So their curves end in unlike atoms, and r²SCAN's last few eV are less sure, as are the formulas' errors against them.", "At 1.8, 2 Å a coupled-cluster amplitude is over 0.25, so one determinant describes the pair poorly, and MP2 and CCSD(T) are less sure there.", "At 1.4, 1.5, 1.6 Å MP2 is over 1.5 eV and over 10% from CCSD(T), so its second order isn't enough there."]}, "run_times": ["a free atom's levels in PySCF, in r²SCAN and then Hartree–Fock, to choose its frozen core, 2 runs (1 atoms): 3 to 6 s each on 16 vCPUs (AMD EPYC).", "all-electron runs of a free atom in PySCF: a search of its configurations in r²SCAN, and then LDA, PBE0, ωB97M-V, Hartree–Fock, MP2 and CCSD(T), 2 runs (1 atoms): 25 to 128 s each on 16 vCPUs (AMD EPYC).", "all-electron runs of the pair at each distance in PySCF: a search of its configurations in r²SCAN, and then LDA, PBE0, ωB97M-V, Hartree–Fock, MP2 and CCSD(T) (2 atoms): 3,774 s on 32 vCPUs (AMD EPYC).", "a search of the pair's configurations, in all-electron Hartree–Fock in PySCF (2 atoms): 1,358 s on 16 vCPUs (AMD EPYC).", "all-electron runs of a free atom in PySCF, from each high-spin filling of its s and d orbitals: r²SCAN, LDA, PBE0, ωB97M-V, Hartree–Fock, MP2 and CCSD(T) (1 atoms): 650 s on 16 vCPUs (Intel Xeon).", "all-electron runs of the pair in PySCF, in each method, from its free atoms' Hartree–Fock orbitals (2 atoms): 1,097 s on 16 vCPUs (AMD EPYC).", "all-electron r²SCAN single points without spin in PySCF, of the pair and its atoms (2 atoms): 121 s on 16 vCPUs (AMD EPYC)."]}